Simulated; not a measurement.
{"material": "amorphous Al₇₂Si₂₈ oxynitride with 40% N", "nominal_atomic_percent": {"Al": 30.42, "N": 23.1, "O": 34.65, "Si": 11.83}, "how_its_cells_were_made": "The learned potential PET-MAD-S 1.6 cooled 6 melts of about 101 atoms (starting temperature 3500 to 4300 K) at 76 to 94 K/ps, with its pressure corrected to DFT's, to 45% of their starting temperature, and then to 300 K in a few ps. VASP, in r²SCAN+rVV10 without spin, then relaxed each glass's atoms and volume at 0 K. Springs kept the hot anions from pairing. So fast a quench leaves more disorder than a real glass has, and the composition may really crystallise or unmix.", "cell": "Number 1 of 6. One cell's values scatter about the glass's.", "atoms_in_the_cell": {"Al": 32, "N": 24, "O": 36, "Si": 12}, "structure": {"method": "A learned potential's quench, last relaxed in r²SCAN+rVV10 by our DFT code.", "cubic_cell_side_angstrom": 10.406, "positions_angstrom": {"Al": [[3.63, 0.7, 7.42], [5.12, 9.71, 5.19], [8.6, 5.45, 0.13], [2.89, 5.42, 7.59], [7.69, 5.46, 3.04], [5.36, 7.04, 6.77], [9.33, 7.84, 9.38], [4.68, 4.69, 5.56], [9.46, 2.15, 7.06], [1.26, 1.29, 5.25], [7.08, 8.67, 0.31], [5.8, 0.71, 2.21], [7.72, 0.9, 9.99], [2.82, 10.26, 2.69], [7.15, 2.74, 4.39], [2.47, 5.3, 0.51], [0.61, 9.75, 7.59], [8.92, 0.32, 5.26], [4.44, 1.38, 10.21], [6.22, 1.82, 6.62], [3.82, 7.4, 3.74], [7.85, 7.89, 5.36], [0.25, 9.16, 4.06], [7.92, 5.14, 5.98], [0.13, 7.0, 6.58], [0.2, 0.03, 0.37], [0.31, 4.74, 8.84], [2.37, 4.49, 4.11], [1.41, 1.86, 9.07], [9.95, 3.82, 3.92], [6.14, 9.36, 8.02], [1.54, 8.27, 1.18]], "N": [[7.47, 9.64, 9.25], [6.26, 4.6, 2.17], [2.59, 9.51, 7.53], [0.34, 2.92, 5.3], [3.9, 5.49, 3.88], [6.6, 9.43, 1.83], [2.67, 4.33, 6.06], [10.41, 0.58, 6.42], [4.54, 0.42, 3.85], [8.2, 4.29, 4.38], [7.23, 1.69, 2.94], [6.24, 1.7, 0.4], [5.39, 7.2, 2.82], [4.09, 8.11, 5.49], [3.08, 2.81, 3.54], [3.71, 1.07, 1.48], [0.59, 3.04, 7.96], [2.0, 3.74, 1.33], [5.38, 2.89, 5.23], [7.23, 4.22, 10.08], [9.83, 2.75, 2.42], [7.91, 1.7, 5.89], [5.34, 0.2, 6.82], [0.72, 5.23, 3.69]], "O": [[8.42, 2.03, 8.74], [3.18, 1.77, 8.81], [10.3, 8.66, 0.17], [2.84, 8.42, 2.69], [3.99, 5.84, 1.07], [8.9, 6.59, 6.0], [6.8, 8.12, 6.85], [10.07, 4.15, 0.04], [6.6, 9.05, 4.51], [9.18, 9.0, 5.17], [6.28, 5.81, 5.66], [1.39, 10.02, 1.56], [7.81, 7.2, 3.57], [4.46, 3.34, 0.71], [9.63, 6.1, 9.18], [6.01, 2.77, 8.06], [0.42, 5.27, 7.0], [9.12, 5.72, 1.91], [8.21, 4.15, 7.41], [0.77, 1.82, 0.29], [4.58, 5.53, 7.26], [2.22, 6.99, 7.27], [1.24, 6.44, 1.2], [4.79, 8.03, 8.29], [0.64, 0.25, 9.04], [2.67, 8.23, 10.14], [10.14, 8.25, 7.82], [7.88, 7.18, 0.02], [2.11, 5.11, 9.17], [3.0, 1.47, 5.89], [1.17, 8.16, 5.48], [0.16, 7.89, 2.85], [4.5, 10.15, 9.36], [1.61, 10.4, 4.11], [8.95, 0.66, 0.91], [9.49, 0.31, 3.54]], "Si": [[6.16, 3.47, 0.81], [7.4, 3.38, 8.62], [6.61, 8.27, 3.03], [0.21, 6.29, 2.51], [2.61, 8.24, 6.32], [8.81, 1.38, 2.44], [1.11, 3.83, 6.48], [4.91, 5.65, 2.38], [4.07, 1.91, 4.58], [0.42, 3.16, 1.13], [3.27, 2.7, 1.83], [3.52, 8.86, 8.98]]}}, "density": {"method": "The volume that VASP's r²SCAN+rVV10 gave after the learned potential's quench.", "known_error": "It was 4% from the measured density (root mean square) in 45 oxide glasses and dense films.", "g_per_cm3": 3.11}, "thermal_conductivity": {"method": "Calculated by the harmonic theory of Allen and Feldman, in r²SCAN+rVV10 without spin, by our plane-wave PAW DFT code. That relaxed the cell's atoms again at its volume, to 0.003 eV/Å, and found its force constants by perturbation theory, at 500 eV and Γ. They were interpolated to 4×4×4 wavevectors, with the long-ranged forces of the Born charges. A mode's diffusivity sums its couplings to the others by the heat flux, and we gave that sum's delta function a Gaussian's standard deviation of 1.5 meV, which is four spacings of the lower half of the modes. The modes have Bose–Einstein statistics, and the structure is frozen at every temperature. Anharmonicity, the long free paths of sound waves, any electrons' heat and a film's interfaces are left out.", "known_error": "It usually reads low, and it failed its check on films. For about 55 bulk oxide glasses at room temperature, it gave a median 0.8 of the measured value, and 0.65 to 1.1 for eight in ten. About a quarter of those were measured as diffusivities, which we multiplied by our own heat capacities. For 19 oxide and nitride films the median was 0.8 too, but that range was 0.5 to 1.6, and it predicted the changes between one laboratory's films no better than assuming none. In–Zn and In–Ga–Zn oxides read 0.45 to 0.75, and no oxide of Hf or Zr could be checked. Other temperatures are nearly unchecked, and the cold values can be much lower still, as Si₃N₄'s was at 100 K.", "cautions": ["Some of these results are doubtful; see the notes after them."], "at_300_k_w_per_m_k": 1.49, "along_x_y_and_z_at_300_k_w_per_m_k": [1.33, 1.63, 1.49], "by_temperature_w_per_m_k": {"100 K": 0.552, "150 K": 0.895, "200 K": 1.16, "250 K": 1.35, "300 K": 1.49, "400 K": 1.67, "500 K": 1.77, "600 K": 1.84}, "notes_on_the_results": {"cautions": ["In this cell, halving or doubling the Gaussian changes the value at 100 K by 12%."]}}, "dielectric_response": {"method": "Perturbation theory in r²SCAN+rVV10 by our DFT code, on a shifted 2×2×2 mesh, with the ions' part from the harmonic modes at Γ. One soft mode can dominate that part in a cell.", "known_error": "These weren't themselves checked against measurements. In 356 oxide cells both constants were a median 2% above those of a method in VASP, whose static constant erred by about 25% against measured oxides. That one was 1.6 to 1.8 times too high for five of nine films with much La or Zr, and only 0.4 to 0.6 of the four highest measured constants, those of Nb₂O₅, SrTa₂O₆, LaLuO₃ and a bismuth borate.", "electronic_dielectric_constant": 3.34, "static_dielectric_constant": 9.04, "mean_born_charges_e": {"Al": 2.78, "N": -2.28, "O": -1.96, "Si": 3.05}}, "run_times": ["r²SCAN+rVV10 relaxation, perturbation theory with a field and Allen–Feldman sums in our DFT code (104 atoms): 351 s on 16 vCPUs (AMD EPYC)."]}